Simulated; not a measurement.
{"material": "amorphous Si₂N₂O", "defect": "Ba in place of Si", "method": "These results are calculated by density functional theory, in the hybrid HSE06 unless a key names another functional. The film is modelled by 6 periodic cells, with no surface, which were chosen from 32 for a low energy, a wide gap and few dangling bonds. First the learned potential PET-MAD-S 1.6 quenched 1 from the melt at about 60 K/ps, with springs to keep hot anions from pairing; learned NEP potentials quenched 5 from the melt at about 4 K/ps and a chosen density, with springs against gas molecules, and the learned PET-MAD-S 1.6 annealed those. r²SCAN then aged each by keeping whichever of over 100 local disturbances lowered it, and r²SCAN+rVV10 relaxed it to zero stress. Plain r²SCAN then relaxed its atoms once more. Each site is a random Si atom of a cell. The film only relaxes about the defect, and isn't melted or annealed with it, so an impurity that was there during growth may be bonded otherwise. Our plane-wave PAW DFT code relaxed each charge at fixed volume and spin, first in r²SCAN (500 eV) from distorted starts and from the neighbouring charges' structures, and then in HSE06 (450 eV) from the best of those, at the k-point (¼, ¼, ¼), with Γ too for the band edges. Spin–orbit coupling and zero-point motion are left out. Charged cells have Kumagai and Oba's correction, and vertical levels that of Gake et al., both in our own code, with the film's dielectric constants from perturbation theory in r²SCAN, at Γ in one to three of its cells.", "known_error": "In our tests, mostly on vacancies, H and main-group guests in oxides and nitrides, a site's thermodynamic level in HSE06 moved by 0.05 eV in VASP at the same structures (root mean square), by 0.2 in a cell four times as large, and by 0.2 with 60% more starts, which moved a mean of six sites by 0.1. Most hardly moved, and a few by 1 eV or more. Those starts moved HSE06's vertical levels by 0.4 eV, and formation energies in both HSE06 and r²SCAN by 0.2, apart from two sites in Si₃N₄. Where we compared them, HSE06's gaps of such cells lay from about 1.5 eV under measured ones (SiO₂ and AlN) to about 1 over (Nb₂O₅), so whether a level near an edge is in a real film's gap isn't settled.", "check_against_measurements": "We found no measured level of an identified defect in an amorphous nitride. In HSE06, eleven vertical levels in amorphous oxides were 0.9 eV from measured absorption, photoemission and detrapping energies (root mean square), which misses our bar of 0.6, though an absorption also has the attraction that these leave out. The error in a change was 1.2 eV, against 2.1 for predicting none. HSE06's thermodynamic levels in two silicate glasses failed against redox potentials in melts: under 80% of pairs were in order, and changes were worse than predicting none. A melt compensates each charge and these cells don't, and the errors follow the defect's charge, by about 1 eV for each unit.", "definitions": "A level is the Fermi level at which two relaxed charges are equal in energy, whatever barrier lies between them. A vertical level keeps the atoms of its first charge, and has no attraction between electron and hole. Each method's edges are its own highest filled and lowest empty levels of the same cell with nothing added. They can be tail states, and they and the film's own traps can lie on the miscoordinated atoms that a fast quench leaves. U is the level at which a charge gains an electron less that at which it loses one. It is given only at sites where every carrier is on or beside the defect, and the spin on the Ba changes in both steps with no bond between anions made or broken, so its mean needn't be the difference of the mean levels. A carrier counts as spread if under about half of it lies in a sphere of 15 atoms' volume. So small a cell can't hold a shallow, hydrogen-like state. A state with no unpaired electron is spin-restricted. Each method has its own state of each charge, which is the lowest that it found, except that one with a spread carrier has to be 0.7 eV lower to count, and one with a carrier trapped elsewhere 0.5 eV. Charges that weren't tried can be lower, as the film itself can trap further carriers. A bond is any contact within 0.45 Å of the covalent radii's sum that no third atom bridges at over 80°. Formation energies have the Fermi level at the method's own valence edge, and exchange atoms with bcc Ba and Si. They leave out what the glass itself gained, where undoing the defect shows a gain. If the Ba held all the change, its formal valence would be the charge plus 4. An atom's spin or share is that in its Voronoi cell.", "charges_tried": ["0", "−1", "−2"], "site": "6 of 6", "place_angstrom": [4.08, 7.1, 0.64], "bonds_of_the_Si_that_was_there_in_r2scan": "O at 1.65, N at 1.69, N at 1.71, N at 1.74 Å", "the_host_cells_atoms_by_number_of_bonds_in_r2scan": {"N": {"3": 44}, "O": {"2": 20, "3": 2}, "Si": {"4": 42, "5": 2}}, "structure_before_relaxing_made_from_the_r2scan_host": {"lattice_angstrom": [[10.602, 0.083, -0.054], [0.084, 11.062, -0.032], [-0.054, -0.032, 10.816]], "positions_angstrom": {"N1": [1.18, 4.73, 6.43], "N2": [1.58, 5.72, 3.87], "N3": [7.95, 3.45, 2.6], "N4": [6.39, 2.63, 0.89], "N5": [0.71, 10.54, 4.69], "N6": [7.68, 6.04, 6.36], "N7": [5.09, 1.87, 3.32], "N8": [0.5, 0.35, 10.41], "N9": [1.75, 10.67, 7.6], "N10": [3.73, 3.99, 5.15], "N11": [10.57, 3.55, 3.62], "N12": [10.17, 7.51, 6.52], "N13": [0.47, 1.92, 6.33], "N14": [1.13, 6.64, 10.46], "N15": [5.77, 1.3, 9.47], "N16": [9.42, 2.08, 1.14], "N17": [5.32, 9.5, 9.59], "N18": [10.58, 5.58, 1.64], "N19": [3.13, 9.51, 5.32], "N20": [6.38, 7.42, 2.72], "N21": [7.07, 0.59, 7.64], "N22": [2.62, 10.17, 10.61], "N23": [6.09, 7.38, 8.45], "N24": [8.04, 8.15, 4.47], "N25": [5.72, 9.97, 3.44], "N26": [0.22, 8.9, 9.09], "N27": [7.38, 8.5, 0.16], "N28": [8.34, 10.9, 10.56], "N29": [8.08, 9.09, 7.98], "N30": [3.73, 8.57, 7.42], "N31": [8.54, 4.3, 10.58], "N32": [3.04, 10.73, 2.77], "N33": [9.77, 10.49, 6.89], "N34": [2.86, 6.34, 1.61], "N35": [1.71, 4.02, 0.22], "N36": [4.87, 0.29, 1.04], "N37": [4.46, 8.61, 1.33], "N38": [9.27, 6.07, 4.09], "N39": [8.59, 10.11, 2.65], "N40": [3.58, 7.42, 9.87], "N41": [3.68, 2.65, 10.72], "N42": [8.71, 1.93, 9.42], "N43": [9.44, 1.37, 3.97], "N44": [8.12, 6.32, 1.61], "O45": [0.46, 10.69, 2.09], "O46": [4.87, 2.58, 7.28], "O47": [5.35, 7.4, 5.78], "O48": [2.03, 2.79, 8.4], "O49": [5.41, 4.29, 3.02], "O50": [7.57, 10.56, 5.29], "O51": [3.0, 5.02, 9.05], "O52": [4.33, 0.14, 7.2], "O53": [5.16, 5.25, 7.16], "O54": [7.67, 3.92, 7.96], "O55": [6.46, 3.69, 5.6], "O56": [5.51, 6.3, 0.45], "O57": [1.63, 7.01, 8.02], "O58": [2.65, 6.65, 5.86], "O59": [9.03, 3.58, 5.77], "O60": [1.61, 8.43, 3.27], "O61": [1.81, 1.58, 1.53], "O62": [2.93, 3.52, 2.62], "O63": [3.9, 7.56, 3.81], "O64": [10.26, 3.92, 8.35], "O65": [10.0, 8.79, 0.72], "O66": [9.3, 6.73, 10.06], "Si67": [0.99, 6.46, 6.71], "Si68": [0.83, 3.27, 7.41], "Si69": [1.46, 5.56, 0.87], "Si70": [4.6, 0.22, 2.77], "Si71": [0.49, 0.11, 6.39], "Si72": [4.19, 3.35, 3.59], "Si73": [10.58, 5.25, 3.33], "Si74": [7.97, 6.9, 3.22], "Si75": [5.02, 3.87, 6.34], "Si76": [5.09, 8.48, 2.91], "Si77": [1.33, 10.3, 9.33], "Si78": [2.56, 2.9, 1.18], "Si79": [10.09, 2.6, 5.0], "Si80": [8.82, 3.58, 9.04], "Si81": [7.42, 0.81, 9.34], "Si82": [8.55, 9.61, 0.88], "Si83": [2.66, 3.58, 9.68], "Si84": [7.76, 4.31, 6.38], "Si85": [2.15, 9.88, 3.95], "Si86": [10.47, 7.86, 10.28], "Si87": [4.6, 8.18, 8.77], "Si88": [8.03, 3.11, 0.84], "Si89": [3.24, 10.12, 6.94], "Si90": [9.8, 8.94, 7.67], "Si91": [5.43, 1.14, 7.81], "Si92": [4.38, 9.95, 0.17], "Si93": [2.38, 5.04, 5.22], "Si94": [8.05, 10.49, 6.83], "Si95": [1.72, 11.09, 1.07], "Si96": [9.41, 2.57, 2.75], "Si97": [3.81, 7.97, 5.78], "Si98": [6.9, 8.67, 9.28], "Si99": [6.31, 2.99, 2.57], "Si100": [2.34, 6.48, 9.31], "Si101": [8.84, 7.02, 5.48], "Si102": [10.1, 10.91, 3.35], "Si103": [6.14, 6.57, 6.96], "Si104": [2.43, 7.05, 3.11], "Si105": [5.16, 1.74, 0.12], "Si106": [7.42, 9.69, 3.92], "Si107": [9.22, 5.72, 0.52], "Si108": [6.75, 7.16, 1.07], "Si109": [9.57, 1.02, 10.62], "Ba110": [4.08, 7.1, 0.64]}}, "gap_in_hse06_ev": 4.62, "gap_in_r2scan_ev": 3.67, "levels": [{"charges": "0/−1", "above_valence_edge_in_hse06_ev": 1.97, "below_conduction_edge_in_hse06_ev": 2.65, "above_valence_edge_in_r2scan_ev": 1.12, "notes_on_hse06": ["Here the spin changes on the atoms beside the Ba, and hardly on the Ba itself."]}, {"charges": "−1/−2", "above_valence_edge_in_hse06_ev": 2.07, "below_conduction_edge_in_hse06_ev": 2.55, "above_valence_edge_in_r2scan_ev": 1.54, "notes_on_hse06": ["Here the spin changes on the atoms beside the Ba, and hardly on the Ba itself."]}], "vertical_levels": [{"from_charge": "−1", "to_charge": "−2", "above_valence_edge_in_hse06_ev": 3.38, "below_conduction_edge_in_hse06_ev": 1.24}, {"from_charge": "−2", "to_charge": "−1", "above_valence_edge_in_hse06_ev": 1.08, "below_conduction_edge_in_hse06_ev": 3.54}], "states_in_hse06": [{"charge": "0", "unpaired_electrons": 0, "carriers": "on or beside the defect", "lowest_of_the_charges_tried_at_fermi_levels": "below 1.97 eV", "formation_energy_in_r2scan_ev": 4.23, "bonds_of_the_added_Ba": "O at 2.44, O at 2.71, N at 2.73, O at 2.80, N at 2.90, N at 3.02, N at 3.04, O at 3.06, N at 3.14, N at 3.24 Å", "new_bonds_between_anions": ["N14–N34 at 1.51 Å"], "other_minima": [{"uncorrected_energy_over_this_in_hse06_ev": 0.0, "unpaired_electrons": 2, "carriers": "some trapped elsewhere in the film"}, {"uncorrected_energy_over_this_in_hse06_ev": 0.81, "unpaired_electrons": 2}], "unpaired_electrons_tried_in_either_method": [0, 2], "starts": {"HSE06": 4, "r²SCAN": 27}, "largest_force_ev_per_angstrom": 0.034, "relaxed_positions_of_atoms_that_moved_over_0.15_angstrom": {"N8": [0.65, 0.41, 10.44], "N14": [1.31, 6.7, 10.84], "N18": [10.13, 5.34, 1.64], "N20": [6.33, 7.09, 2.75], "N22": [2.68, 10.05, 10.67], "N23": [6.08, 7.46, 8.3], "N25": [5.71, 9.81, 3.44], "N27": [7.53, 8.78, -0.05], "N28": [8.49, 11.05, 10.55], "N30": [3.58, 8.56, 7.51], "N32": [3.07, 10.48, 2.69], "N34": [2.07, 6.44, 1.32], "N35": [1.53, 3.79, 0.22], "N37": [5.1, 8.44, 1.13], "N40": [3.74, 7.32, 9.91], "N44": [8.49, 7.25, 1.67], "O47": [5.11, 7.28, 5.72], "O51": [3.09, 4.92, 9.36], "O56": [6.95, 6.24, 0.14], "O57": [1.39, 6.55, 8.34], "O58": [2.47, 6.64, 5.93], "O60": [1.4, 8.44, 3.35], "O61": [1.97, 1.46, 1.73], "O63": [3.72, 7.42, 3.36], "O65": [10.17, 9.01, 0.67], "O66": [9.46, 6.76, 10.03], "Si67": [0.91, 6.37, 6.85], "Si69": [0.94, 5.22, 0.87], "Si70": [4.62, 0.05, 2.73], "Si76": [5.1, 8.26, 2.82], "Si82": [8.67, 9.72, 0.83], "Si83": [2.56, 3.45, 9.7], "Si92": [4.52, 9.76, 0.14], "Si95": [1.84, 10.98, 1.16], "Si97": [3.64, 7.93, 5.94], "Si98": [6.9, 8.77, 9.14], "Si100": [2.48, 6.44, 9.5], "Si104": [2.16, 7.1, 2.93], "Si107": [8.67, 6.01, 0.46], "Si108": [6.8, 7.65, 1.05], "Si109": [9.71, 1.13, 10.6], "Ba110": [4.74, 5.43, 0.79]}}, {"charge": "−1", "unpaired_electrons": 1, "carriers": "on or beside the defect", "lowest_of_the_charges_tried_at_fermi_levels": "above 1.97 eV and below 2.07 eV", "formation_energy_in_r2scan_ev": 5.36, "correction_included_in_hse06_ev": -0.05, "bonds_of_the_added_Ba": "O at 2.39, N at 2.71, N at 2.71, O at 2.78, O at 2.80, N at 2.99, N at 3.14, N at 3.17, N at 3.18, O at 3.25 Å", "atoms_with_most_spin": [{"atom": "N34", "spin": 0.68, "from_the_added_atom_angstrom": 2.7, "bonds": "Si at 1.68, Si at 1.73, Ba at 2.71 Å"}, {"atom": "N14", "spin": 0.19, "from_the_added_atom_angstrom": 3.9, "bonds": "Si at 1.70, Si at 1.71, Si at 1.72 Å"}], "other_minima": [{"uncorrected_energy_over_this_in_hse06_ev": -0.45, "unpaired_electrons": 1, "carriers": "some trapped elsewhere in the film"}], "unpaired_electrons_tried_in_either_method": [1], "starts": {"HSE06": 4, "r²SCAN": 11}, "largest_force_ev_per_angstrom": 0.038, "relaxed_positions_of_atoms_that_moved_over_0.15_angstrom": {"N18": [10.23, 5.46, 1.62], "N20": [6.33, 7.08, 2.77], "N25": [5.74, 9.82, 3.44], "N27": [7.48, 8.81, -0.02], "N28": [8.49, 11.04, 10.55], "N32": [3.08, 10.51, 2.68], "N34": [2.43, 6.19, 1.67], "N35": [1.57, 3.88, 0.27], "N37": [5.05, 8.42, 1.17], "N40": [3.74, 7.31, 9.89], "N44": [8.47, 7.28, 1.67], "O47": [5.24, 7.31, 5.72], "O51": [3.0, 4.94, 9.25], "O56": [6.95, 6.24, 0.17], "O57": [1.59, 6.8, 8.14], "O60": [1.46, 8.42, 3.35], "O61": [1.94, 1.46, 1.67], "O63": [3.78, 7.52, 3.65], "O65": [10.16, 8.98, 0.61], "Si69": [1.09, 5.43, 0.88], "Si70": [4.64, 0.05, 2.72], "Si76": [5.12, 8.26, 2.86], "Si82": [8.68, 9.7, 0.82], "Si83": [2.53, 3.49, 9.73], "Si92": [4.49, 9.73, 0.14], "Si95": [1.83, 10.98, 1.13], "Si98": [6.9, 8.77, 9.16], "Si100": [2.43, 6.49, 9.46], "Si104": [2.26, 7.05, 3.1], "Si107": [8.7, 6.04, 0.47], "Si108": [6.78, 7.64, 1.07], "Si109": [9.7, 1.12, 10.6], "Ba110": [4.78, 5.34, 0.61]}}, {"charge": "−2", "unpaired_electrons": 0, "lowest_of_the_charges_tried_at_fermi_levels": "above 2.07 eV", "formation_energy_in_r2scan_ev": 6.9, "correction_included_in_hse06_ev": 0.38, "bonds_of_the_added_Ba": "O at 2.42, N at 2.56, N at 2.71, O at 2.79, O at 2.83, N at 3.00, N at 3.08, N at 3.16, N at 3.28 Å", "unpaired_electrons_tried_in_either_method": [0], "starts": {"HSE06": 3, "r²SCAN": 9}, "largest_force_ev_per_angstrom": 0.008, "relaxed_positions_of_atoms_that_moved_over_0.15_angstrom": {"N2": [1.37, 5.78, 4.03], "N18": [10.27, 5.53, 1.62], "N20": [6.3, 7.08, 2.79], "N27": [7.44, 8.82, -0.01], "N28": [8.47, 11.03, 10.56], "N32": [3.07, 10.53, 2.67], "N34": [2.51, 6.2, 1.73], "N35": [1.6, 3.94, 0.3], "N37": [5.03, 8.42, 1.18], "N44": [8.45, 7.32, 1.68], "O51": [2.97, 4.97, 9.2], "O56": [6.94, 6.22, 0.22], "O60": [1.48, 8.42, 3.37], "O61": [1.9, 1.48, 1.62], "O65": [10.15, 8.97, 0.58], "O66": [9.19, 6.88, 9.97], "Si69": [1.18, 5.55, 0.92], "Si70": [4.63, 0.05, 2.71], "Si73": [10.43, 5.29, 3.31], "Si76": [5.11, 8.27, 2.88], "Si83": [2.52, 3.53, 9.75], "Si92": [4.47, 9.73, 0.13], "Si104": [2.26, 7.02, 3.1], "Si107": [8.71, 6.06, 0.49], "Si108": [6.76, 7.64, 1.08], "Ba110": [4.7, 5.41, 0.64]}}]}